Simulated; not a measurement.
{"formula": "NbW3", "space_group": "Fm-3m", "property": "Bader charges", "method": {"name": "r²SCAN, with Bader's analysis of the density", "program": "our DFT code", "known_error": "In our tests on over 100 crystals, our DFT code's and VASP's mean charges of an element differed by 0.01 e in the median, and by about 0.3 e at most, in perchlorates, where our DFT code's match a calculation with all the electrons."}, "notes": ["Sites are numbered by element in the order of the structure's list, and are given only where an element's atoms differ by 0.05 e or more.", "A Bader charge is not an oxidation state: in a salt it's usually smaller, and in an alloy it also counts how the atoms share the space.", "Our own script averages the atoms' charges, and gives any maximum of the density on a bond between two like atoms of a non-metal or metalloid to those atoms.", "Electrons between the atoms, as in an electride, count as an atom's unless the density has a maximum there.", "The values leave out spin–orbit coupling."], "structure": {"cell": {"a": 6.39}, "sites": [["Nb", "4a", 0, 0, 0], ["W", "4b", 0.5, 0.5, 0.5], ["W", "8c", 0.25, 0.25, 0.25]], "relaxed_in": "r²SCAN", "starting_structure": "a calculated one from the Open Quantum Materials Database"}, "values": {"mean_charges_e": {"Nb": 0.8, "W": -0.27}, "charges_of_unlike_sites_e": {"W1": -0.18, "W2": -0.31}, "mean_basin_volumes_Å3": {"Nb": 13.5, "W": 17.3}}, "ground_state": {"method": "r²SCAN", "program": "our DFT code", "energy_above_hull_meV_per_atom": 0, "magnetic_order": "none"}, "run_times": {"this_property": ["Our DFT code, r²SCAN single point with Bader charges (4 atoms, 15×15×15 k-mesh): 16 s on 4 vCPUs (AMD EPYC)."]}}